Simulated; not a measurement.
{"film": "amorphous In–Ga–Zn oxide (In:Ga:Zn = 1:4:1)", "defect": "one added H", "method": "Plane-wave PAW DFT in VASP 6.6.1, with the potentials In_d, Ga_d_GW, Zn, O and H, at 450 eV, in a periodic amorphous cell of about 72 metal atoms, made self-consistent at the one k-point (¼, ¼, ¼). Each run begins with a rough one in PBEsol, which in a charged cell gives a BRMIX warning, as it starts from neutral atoms. Every run is a single point at a structure that r²SCAN relaxed in our DFT code, in a cell that a learned potential had quenched. A defect's structure is a minimum from a search about one site. It needn't be the lowest there, nor its charge the stable one. The cell has one defect for about 100 O, and a uniform background cancels any charge. Its O are matched to the perfect film's by the least movement, which also names any vacant site, and a distance from the defect is from the nearest of that site and its H. r²SCAN and LAK are meta-GGAs, and HSE06 is a screened hybrid. A shift is a core electron's binding energy, as XPS sees it, less its element's mean in the perfect cell. An initial-state shift has no hole, and is that of the depth of r²SCAN's 1s level, for the metals too. A shift with the hole comes from the cost in total energy of taking an electron from one atom's O 1s, In 3d, Ga 2p or Zn 2p shell and out of the cell, while the valence electrons relax, without spin, and the atoms and the other core electrons are held. That cost less the 1s level's depth is set against its mean over eight O, or two atoms of that metal, drawn at random from the perfect cell, and the difference is added to the initial-state shift. A defect's cell is aligned with the perfect one on the levels of the half of the atoms that lie furthest from the defect. The atoms described are any hydroxyl's O, the nearest metal to any H on metal and, where electrons are trapped, the nearby metal or pair of metals whose spheres gain most s electrons in r²SCAN. Beside an H, those must also match the metals that hold the electrons in our DFT code. If that leaves no O or no metal, the most changed one is added, which is that within 4 Å whose 1s level the defect moves most, up or down. In, Ga and Zn count as bonded to O within 2.65, 2.35 and 2.5 Å, and to H within 2.45, 2.2 and 2.25, and H to O within 1.3.", "film's_making": "The film is modelled by 8 cubic, periodic and stoichiometric cells of 174 atoms, with no surface and no hydrogen of their own. A learned potential cooled each from a melt, at 10 K/ps from 1,900 to 700 K, at no pressure. r²SCAN relaxed the cells to zero pressure, though a cube keeps a shear stress of about 1 GPa, and aged them: it put a vacancy (neutral, and +2) or a proton at each O, or a hydride beside each metal atom, relaxed, undid that and relaxed again, and kept any form that was over 0.04 eV lower with no O–O or metal–metal bond. A wider search can still find lower ones. A sputtered or ALD film isn't made so, and its structure may differ.", "known_errors": "An initial-state shift can have the wrong sign beside a defect: in our first 450 or so defects, r²SCAN's hole added 0.4 to 1.0 eV at a hydroxyl, and took 0.3 to 1.0 eV from a metal with trapped electrons, 0.2 ± 0.1 from a hydride's metal and 0.1 ± 0.2 from an O beside a vacancy. Beside a charged defect that was alone, with no free carriers, the shifts would be roughly 0.2 eV higher for each positive charge and lower for each negative one, which can be 100% of them, and that isn't added. The few drawn atoms leave the zero of the shifts with a hole unsure by about 0.04 eV, or 8% of a shift of 0.5 eV. In five defects' cells, a cutoff of 600 eV or four k-points moved r²SCAN's shifts by at most 0.01 eV, or 2% of their mean size. Between gases, such shifts were within about 5% of those of PySCF with all electrons, though each metal had only two or three gases. No larger cell was tried, and no second code has repeated a film.", "lab_check": "Against hydroxyls' measured O 1s shifts in eight crystalline hydroxides and oxyhydroxides, r²SCAN's were 14% (0.16 eV) off on average, mostly too small, which passes our bar of 25%. LAK's and HSE06's were 12% off. In amorphous InGaZnO₄, ZnGa₂O₄ and ZnAl₂O₄, seven separations of O 1s from a metal's line, less the same in that metal's own oxide, were 92% (0.23 eV) off in r²SCAN, which misses that bar, though the sources themselves scatter by 0.1 to 0.3 eV. The shifts of metal–metal bonds in GaSe and InSe had the right sign and were 33% too small, but are too few for a test. No shift at a vacancy or a hydride was checked.", "series": "XPS shifts: added H atoms in amorphous In–Ga–Zn oxide (In:Ga:Zn = 1:4:1)", "cell": {"name": "cell 2, site 164", "atoms_with_no_defect": "In12 Ga48 Zn12 O102", "side_Å": 12.82, "film's_density_g/cm³": 5.53}, "charge": "+1", "hydrogen_is": "a hydroxyl", "atoms_within_4_Å_of_the_defect_or_described_below,_by_their_numbers_in_this_cell,_xyz_in_Å": "H 174: 0.00 0.00 0.00; O 154: 0.82 -0.53 0.16; O 79: -0.70 1.47 -0.51; Ga 26: 0.96 1.69 -1.40; Ga 12: 1.80 0.67 1.61; Ga 52: -1.78 0.65 -1.78; Ga 33: 1.76 -1.22 -1.47; O 92: 0.11 1.11 2.37; In 1: 0.20 -1.97 1.79; O 96: -1.28 -2.45 0.44; O 164: -0.17 0.46 -2.80; O 124: 2.07 2.18 0.24; In 4: -1.28 2.39 1.41; O 170: 2.49 0.56 -1.80; O 88: -2.60 -1.02 -1.60; O 137: 0.43 -2.29 -2.32; O 109: 1.73 -0.91 2.77; O 83: -2.88 1.14 1.48; O 147: -1.29 -1.21 3.04; O 143: 2.62 -2.42 -0.32; O 86: 3.50 0.03 0.86; Ga 13: -0.27 -1.13 -3.72; In 10: -0.83 -3.66 -1.15; In 5: -3.34 -2.10 0.12", "atoms": [{"line": "O 1s of atom 154", "is": "a hydroxyl's O", "neighbours_(and_how_many_O_each_metal_has)": "Ga at 2.01 Å (5 O), Ga at 2.12 Å (6 O), In at 2.26 Å (5 O); H at 0.989 Å", "from_the_defect_Å": 0.99, "in_the_perfect_film": "Ga at 1.89 Å (5 O), Ga at 2.01 Å (6 O), In at 2.22 Å (5 O)", "moved_from_there_Å": 0.18, "initial-state_shift_in_r²SCAN_eV": 1.14, "of_which_the_change_from_the_perfect_film_eV": 1.5, "shift_with_the_hole_eV": {"r²SCAN": 1.51, "LAK": 1.62, "HSE06": 1.53}}, {"line": "Ga 2p of atom 26", "is": "the most changed metal within 4 Å", "neighbours": "O at 1.79, 1.89, 1.95, 2.04 and 2.18 Å; nearest metal Ga at 2.96 Å", "from_the_defect_Å": 2.4, "in_the_perfect_film": "O at 1.84, 1.88, 1.99, 2.01 and 2.15 Å; nearest metal Ga at 2.89 Å", "moved_from_there_Å": 0.18, "initial-state_shift_in_r²SCAN_eV": 0.4, "of_which_the_change_from_the_perfect_film_eV": 0.36, "shift_with_the_hole_eV": {"r²SCAN": 0.37, "LAK": 0.41, "HSE06": 0.38}}], "other_atoms_within_4_Å": {"columns": "the atom (and its neighbours), its distance from the defect in Å, its initial-state shift in r²SCAN, and the change in that from the perfect film, in eV", "rows": ["O 79 (InGa2) 1.71 0.44 0.64", "Ga 12 (6 O) 2.51 -0.24 0.27", "Ga 52 (4 O) 2.60 0.34 0.18", "Ga 33 (5 O) 2.60 0.46 0.29", "O 92 (InGa2) 2.62 -0.64 0.15", "In 1 (5 O) 2.66 0.20 0.18", "O 96 (In3) 2.80 -0.26 0.07", "O 164 (Ga3) 2.84 0.32 0.10", "O 124 (Ga4) 3.02 0.28 0.17", "In 4 (5 O) 3.06 -0.18 0.20", "O 170 (Ga4) 3.12 0.74 0.33", "O 88 (InGa2) 3.22 0.38 0.09", "O 137 (InGa2, was InGa3) 3.29 0.57 0.07", "O 109 (InGa2) 3.39 -0.08 0.17", "O 83 (In2Ga) 3.43 -0.47 0.06", "O 147 (In2Ga2) 3.52 -0.03 0.10", "O 143 (InGa2) 3.58 0.55 0.13", "O 86 (InGa2) 3.60 -0.39 0.09", "Ga 13 (4 O) 3.89 0.28 0.03", "In 10 (5 O) 3.92 0.34 0.02", "In 5 (6 O) 3.94 0.07 0.05"]}, "initial-state_shifts_in_r²SCAN_of_the_cell's_101_O_other_than_a_hydroxyl's": {"mean_change_from_the_perfect_film_of_the_13_within_4_Å_eV": 0.16, "greatest_eV": {"here": 1.34, "at_the_same_sites_in_the_perfect_film": 1.29}, "number_over_+0.8_eV": {"here": 1, "at_the_same_sites_in_the_perfect_film": 1}}, "rough_addition_to_the_shifts_beside_the_defect_if_it_were_alone,_with_no_background_or_free_carriers,_as_a_point_charge_in_the_film's_calculated_static_permittivity_eV": 0.22, "mean_seconds_for_one_hole_on_16_vCPUs,_with_the_last_two_starting_from_r²SCAN's_orbitals": {"the start in PBEsol": 266, "r²SCAN": 453, "LAK": 404, "HSE06": 2696}, "run_times": ["r²SCAN ground state, with core levels and field gradients, in VASP, 2 runs (174 to 175 atoms): 726 to 770 s each on 16 vCPUs (AMD EPYC).", "single points with a core hole in r²SCAN, then LAK, then HSE06, in VASP, 2 runs (175 atoms): 3,392 to 4,251 s each on 16 vCPUs (AMD EPYC, Intel Xeon).", "LAK ground state, with core levels and field gradients, in VASP (175 atoms): 837 s on 16 vCPUs (Intel Xeon).", "HSE06 ground state, with core levels and field gradients, in VASP (175 atoms): 3,428 s on 16 vCPUs (AMD EPYC)."]}